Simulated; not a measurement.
{"material": "amorphous SiO₂/largely crystalline HfO₂ with an oxide layer of 75% Mg and 25% Ta", "family": "dipole layers between amorphous silica and largely crystalline hafnia", "design": {"dopant": "Mg", "codopant": "Ta", "share": 25}, "added_cations_1e14_per_cm2": {"Mg": 5.44, "Ta": 1.81}, "method": "Learned potentials made this structure. NEP89 quenched the two films, and PET-MAD relaxed them, and then, with every mass set to 25 u, melted the middle of the stack at 5000 K, held it at 3200 K for 4.5 ps, cooled it to 1400 K in 9 ps and then to 100 K, and relaxed it. r²SCAN at 500 eV (PAW, Γ point, dipole correction) then relaxed it for up to 12 steps, towards 0.12 eV/Å. Atoms tagged 0 stayed where the potentials put them, and those tagged 2 moved as one body. The undoped stacks' and crystalline oxides' values were calculated beforehand in the DFT code, with the same PAW files. A threshold shift is the vacuum step of a blank, which is the same stack with a layer of HfO₂, less this stack's.", "check_against_measurements": "This method missed its check: for six elements, differences between mean shifts were 0.32 V off, where 0.25 was allowed and predicting no change gives 0.44. That supports a large change's direction, and not its size. The other quantities are unchecked.", "limits": "There is no silicon channel, gate metal or fixed charge, and the layer was put at the interface by hand. The potentials have no explicit long-range electrostatics. PET-MAD's energies favour large dipoles more than r²SCAN's do, so it probably exaggerates differences between layers. The slab's free faces can set its gap. The melt's height is fixed by an assumed volume for each oxide, which the added thickness mostly repeats.", "note": "This is one small glass. Its step scatters from glass to glass by 0.6 to 1.2 V, depending on the layer, so only the mean of many is a prediction. A state's shares are as the DFT code divides it among the atoms, and another division would give other shares.", "zero_of_the_shifts": "The blank only adds HfO₂ to HfO₂, which should shift nothing, yet its vacuum step lies 0.26 ± 0.05 V from that of the stack with no layer, for an unknown cause. So the zero of these shifts is unsure by about that much, and those from the blank were mostly more negative than the measured ones.", "threshold_shift_of_all_cells_V": {"mean": -0.267, "standard_error": 0.081, "cells": 128, "mean_from_the_stack_with_no_layer": -0.003}, "r2SCAN": {"vacuum_step_hafnia_less_silica_eV": -0.557, "slab_gap_eV": 3.987, "highest_filled_state_shares": {"O": 0.95, "Si": 0.0, "Hf": 0.04, "Mg": 0.01, "Ta": 0.0}, "lowest_empty_state_shares": {"O": 0.42, "Si": 0.01, "Hf": 0.57, "Mg": 0.0, "Ta": 0.0}, "threshold_shift_V": -0.614, "largest_force_left_eV_per_angstrom": 0.11, "dopants": {"Mg": {"effective_coordination_number": 4.03, "oxygen_bond_angstrom": 2.001, "share_of_its_oxygens_on_Si": 0.33, "share_of_its_oxygens_on_Hf": 0.5}, "Ta": {"effective_coordination_number": 5.15, "oxygen_bond_angstrom": 1.945, "share_of_its_oxygens_on_Si": 0.0, "share_of_its_oxygens_on_Hf": 0.64}}, "Si_O_Si_bridges": 45, "oxygens_on_one_Si": 6, "O_O_bonds": 0}, "structure_from_the_learned_potentials": {"cell_angstrom": [10.5, 10.5, 28.0], "elements": "O O O O O Si Si O O O O O O O Si O O Si O O O Si Si Si Si O O Si O O O Si O Si O O O O O O O Si O O O Si O Si O O Si Si O O Si O Si O O Si Si O O O Si O Si O O Si O Si Hf Hf Hf Hf Hf O O O O Hf O O Hf O Hf Hf Hf O O O O Hf O Hf O O O O O O O O O O O O O O O Hf Hf O Hf O Hf O O O Hf O Hf O O O O Hf O Hf O Hf Hf Hf O O O O O O O O O Hf O Mg O O O Ta Ta O O O Mg Mg Mg O O O Mg O Mg", "tags": "1110111100111110000111101000101100000110110110000100000100101100011000012121212121222121221112221112222122112112122122121111221111112122122122111111111111111111111", "positions_angstrom": [[0.561, 7.5, 12.854], [5.272, 8.766, 13.202], [2.063, 4.432, 10.033], [6.349, 4.383, 5.736], [6.894, 9.036, 9.19], [4.665, 7.305, 12.968], [1.4, 3.73, 11.349], [7.518, 7.859, 11.477], [3.03, 7.819, 6.088], [0.044, 4.913, 8.466], [0.059, 0.289, 9.933], [8.397, 2.662, 12.077], [7.898, 0.081, 11.09], [5.101, 6.556, 14.363], [1.764, 8.289, 12.129], [4.617, 9.996, 6.257], [5.6, 1.878, 5.742], [1.66, 4.864, 8.523], [2.139, 3.711, 7.49], [2.148, 8.021, 10.55], [7.798, 5.182, 11.283], [7.368, 1.6, 11.254], [2.48, 9.063, 9.355], [7.954, 4.515, 6.0], [6.792, 6.464, 10.995], [3.749, 8.804, 8.437], [10.024, 2.492, 7.422], [2.183, 3.877, 5.87], [6.854, 2.348, 9.91], [4.959, 3.397, 7.816], [1.422, 9.928, 12.142], [8.891, 4.0, 11.181], [3.728, 3.622, 5.44], [8.817, 10.15, 6.136], [9.662, 0.844, 5.405], [1.021, 2.878, 5.274], [1.15, 9.013, 8.435], [6.082, 1.521, 12.242], [6.539, 6.494, 9.384], [2.187, 6.271, 7.928], [10.4, 4.405, 11.531], [4.682, 2.486, 12.12], [5.723, 0.973, 8.215], [9.348, 8.595, 9.912], [2.647, 0.067, 9.981], [6.803, 7.678, 8.287], [1.872, 5.429, 5.461], [10.202, 9.527, 8.919], [5.679, 7.827, 7.118], [3.709, 1.424, 12.869], [5.149, 3.364, 6.188], [10.038, 2.383, 5.794], [9.385, 9.998, 7.638], [8.171, 4.303, 7.616], [5.798, 0.552, 6.633], [4.472, 2.605, 10.438], [9.48, 3.697, 8.364], [8.848, 3.365, 5.254], [1.341, 2.09, 11.264], [4.233, 8.568, 6.923], [7.899, 9.072, 10.471], [9.112, 3.2, 9.804], [7.244, 10.468, 6.253], [8.555, 5.945, 5.484], [9.135, 7.288, 6.203], [4.887, 3.764, 13.096], [5.422, 2.361, 9.069], [8.223, 7.359, 7.562], [0.26, 7.228, 6.381], [1.817, 6.752, 6.416], [8.934, 8.699, 5.402], [1.36, 0.515, 10.889], [0.93, 1.36, 22.31], [5.169, 4.78, 18.446], [3.525, 3.111, 21.225], [0.036, 8.405, 18.586], [8.773, 6.61, 21.202], [6.455, 3.252, 18.762], [2.408, 4.859, 20.929], [0.047, 6.712, 15.663], [7.654, 4.861, 20.917], [2.556, 2.902, 17.483], [4.896, 3.115, 22.698], [7.338, 10.105, 22.735], [6.19, 1.359, 22.321], [9.036, 10.06, 19.143], [3.526, 6.612, 21.222], [7.771, 3.032, 17.163], [8.771, 10.11, 21.201], [2.082, 3.108, 22.746], [8.814, 4.963, 17.309], [0.98, 4.292, 16.879], [3.756, 0.987, 17.688], [6.19, 4.86, 22.318], [10.14, 3.11, 22.677], [0.934, 4.858, 22.312], [1.802, 10.013, 15.143], [1.322, 10.075, 18.96], [2.689, 5.701, 14.986], [4.935, 1.367, 20.739], [4.936, 8.361, 20.738], [7.339, 6.61, 22.732], [2.081, 6.611, 22.738], [3.895, 3.113, 19.064], [7.654, 8.36, 20.914], [10.182, 1.364, 20.72], [6.688, 1.369, 17.047], [1.092, 2.842, 18.941], [10.183, 8.364, 20.722], [9.266, 1.505, 16.639], [5.749, 6.659, 18.642], [6.192, 8.358, 22.316], [4.419, 4.587, 14.966], [7.338, 3.112, 22.734], [0.934, 8.361, 22.309], [3.369, 5.08, 17.543], [3.523, 10.114, 21.221], [4.894, 10.114, 22.693], [8.721, 7.213, 19.046], [2.08, 10.111, 22.742], [2.631, 9.898, 16.994], [9.021, 2.899, 18.938], [5.469, 1.35, 18.637], [1.93, 8.084, 17.457], [10.141, 6.612, 22.676], [4.894, 6.612, 22.698], [10.211, 9.629, 16.974], [6.929, 8.228, 18.784], [0.672, 6.344, 18.582], [1.826, 6.194, 16.757], [9.334, 9.925, 14.519], [10.393, 4.483, 18.589], [8.772, 3.111, 21.202], [10.41, 1.053, 18.545], [2.407, 1.363, 20.927], [10.183, 4.859, 20.724], [6.049, 10.028, 19.051], [2.41, 8.364, 20.928], [4.933, 4.865, 20.739], [0.404, 1.854, 14.208], [10.138, 10.116, 22.675], [7.654, 1.36, 20.923], [10.041, 4.78, 14.032], [5.907, 8.421, 15.355], [4.282, 8.956, 16.272], [1.258, 5.703, 13.63], [8.021, 6.904, 14.711], [7.244, 8.599, 16.863], [1.342, 1.26, 16.935], [0.146, 0.39, 15.428], [8.995, 5.501, 15.427], [5.362, 6.448, 11.747], [8.081, 3.708, 15.213], [2.112, 4.07, 12.729], [5.213, 0.168, 13.495], [7.848, 10.444, 16.277], [2.28, 2.379, 13.899], [6.48, 10.21, 14.859], [3.264, 3.01, 15.504], [3.06, 7.527, 12.808], [9.351, 2.952, 13.959], [5.75, 4.386, 16.485], [9.714, 8.042, 14.264]]}, "structure_after_r2SCAN": {"cell_angstrom": [10.5, 10.5, 28.0], "elements": "O O O O O Si Si O O O O O O O Si O O Si O O O Si Si Si Si O O Si O O O Si O Si O O O O O O O Si O O O Si O Si O O Si Si O O Si O Si O O Si Si O O O Si O Si O O Si O Si Hf Hf Hf Hf Hf O O O O Hf O O Hf O Hf Hf Hf O O O O Hf O Hf O O O O O O O O O O O O O O O Hf Hf O Hf O Hf O O O Hf O Hf O O O O Hf O Hf O Hf Hf Hf O O O O O O O O O Hf O Mg O O O Ta Ta O O O Mg Mg Mg O O O Mg O Mg", "tags": "1110111100111110000111101000101100000110110110000100000100101100011000012121212121222121221112221112222122112112122122121111221111112122122122111111111111111111111", "positions_angstrom": [[0.511, 7.503, 12.793], [5.223, 8.745, 13.069], [2.086, 4.442, 10.018], [6.349, 4.383, 5.736], [6.894, 9.036, 9.18], [4.618, 7.279, 12.896], [1.385, 3.737, 11.311], [7.499, 7.837, 11.455], [3.03, 7.819, 6.088], [0.044, 4.913, 8.466], [0.049, 0.298, 9.909], [8.388, 2.65, 12.049], [7.886, 0.075, 11.078], [5.083, 6.54, 14.283], [1.734, 8.288, 12.106], [4.617, 9.996, 6.257], [5.6, 1.878, 5.742], [1.66, 4.864, 8.523], [2.139, 3.711, 7.49], [2.154, 8.026, 10.536], [7.771, 5.162, 11.252], [7.348, 1.593, 11.24], [2.48, 9.073, 9.353], [7.954, 4.515, 6.0], [6.77, 6.445, 10.97], [3.749, 8.804, 8.437], [10.024, 2.492, 7.422], [2.183, 3.877, 5.87], [6.839, 2.356, 9.903], [4.959, 3.397, 7.816], [1.404, 9.93, 12.105], [8.878, 3.992, 11.16], [3.728, 3.622, 5.44], [8.817, 10.15, 6.136], [9.662, 0.844, 5.405], [1.021, 2.878, 5.274], [1.15, 9.013, 8.435], [6.049, 1.504, 12.204], [6.53, 6.485, 9.357], [2.187, 6.271, 7.928], [10.393, 4.428, 11.44], [4.661, 2.474, 12.075], [5.723, 0.973, 8.215], [9.344, 8.592, 9.906], [2.64, 0.082, 9.956], [6.803, 7.678, 8.287], [1.872, 5.429, 5.461], [10.202, 9.527, 8.919], [5.679, 7.827, 7.118], [3.664, 1.418, 12.791], [5.149, 3.364, 6.188], [10.038, 2.383, 5.794], [9.385, 9.998, 7.638], [8.171, 4.303, 7.616], [5.798, 0.552, 6.633], [4.447, 2.591, 10.401], [9.48, 3.697, 8.364], [8.848, 3.365, 5.254], [1.316, 2.104, 11.201], [4.233, 8.568, 6.923], [7.892, 9.062, 10.469], [9.096, 3.177, 9.787], [7.244, 10.468, 6.253], [8.555, 5.945, 5.484], [9.135, 7.288, 6.203], [4.875, 3.754, 13.033], [5.413, 2.359, 9.062], [8.223, 7.359, 7.562], [0.26, 7.228, 6.381], [1.817, 6.752, 6.416], [8.934, 8.699, 5.402], [1.35, 0.524, 10.864], [0.937, 1.312, 22.167], [5.186, 4.734, 18.327], [3.531, 3.062, 21.082], [0.058, 8.34, 18.456], [8.78, 6.562, 21.059], [6.472, 3.203, 18.651], [2.415, 4.81, 20.787], [0.041, 6.639, 15.549], [7.66, 4.813, 20.774], [2.559, 2.827, 17.372], [4.902, 3.066, 22.556], [7.344, 10.056, 22.592], [6.196, 1.31, 22.178], [9.058, 10.008, 18.986], [3.532, 6.564, 21.08], [7.764, 2.981, 17.054], [8.778, 10.062, 21.058], [2.088, 3.059, 22.603], [8.83, 4.909, 17.193], [0.994, 4.221, 16.761], [3.74, 0.919, 17.579], [6.197, 4.812, 22.176], [10.146, 3.061, 22.534], [0.941, 4.809, 22.169], [1.812, 9.966, 15.003], [1.335, 10.032, 18.825], [2.679, 5.668, 14.883], [4.941, 1.318, 20.597], [4.942, 8.312, 20.595], [7.345, 6.562, 22.59], [2.087, 6.562, 22.596], [3.918, 3.062, 18.922], [7.661, 8.311, 20.771], [10.188, 1.315, 20.577], [6.664, 1.344, 16.893], [1.117, 2.796, 18.839], [10.189, 8.316, 20.579], [9.263, 1.431, 16.51], [5.771, 6.613, 18.516], [6.198, 8.309, 22.174], [4.407, 4.563, 14.903], [7.345, 3.063, 22.592], [0.94, 8.313, 22.167], [3.399, 5.029, 17.397], [3.53, 10.065, 21.079], [4.901, 10.065, 22.551], [8.73, 7.171, 18.899], [2.086, 10.062, 22.6], [2.611, 9.836, 16.868], [9.04, 2.836, 18.797], [5.466, 1.303, 18.501], [1.977, 8.008, 17.361], [10.147, 6.563, 22.533], [4.901, 6.563, 22.555], [10.284, 9.525, 16.817], [6.934, 8.191, 18.661], [0.682, 6.28, 18.467], [1.834, 6.13, 16.653], [9.297, 9.897, 14.41], [10.406, 4.425, 18.465], [8.778, 3.063, 21.059], [10.418, 1.006, 18.428], [2.413, 1.314, 20.784], [10.189, 4.81, 20.581], [6.077, 10.001, 18.922], [2.416, 8.316, 20.786], [4.939, 4.816, 20.596], [0.397, 1.808, 14.098], [10.145, 10.068, 22.533], [7.66, 1.311, 20.781], [9.995, 4.736, 13.915], [5.916, 8.387, 15.238], [4.282, 8.935, 16.129], [1.205, 5.7, 13.578], [7.986, 6.875, 14.624], [7.238, 8.58, 16.742], [1.335, 1.21, 16.804], [0.147, 0.328, 15.304], [8.958, 5.456, 15.322], [5.322, 6.421, 11.68], [8.056, 3.664, 15.114], [2.082, 4.066, 12.695], [5.138, 0.137, 13.426], [7.826, 10.424, 16.128], [2.254, 2.375, 13.832], [6.464, 10.172, 14.723], [3.275, 2.971, 15.404], [3.01, 7.491, 12.781], [9.343, 2.894, 13.91], [5.787, 4.361, 16.381], [9.674, 8.011, 14.208]]}, "run_times": ["melt and quench of 2 cells with the learned potential PET-MAD, 64 runs (163 atoms): 2,509 to 5,820 s each on 4 vCPUs (AMD EPYC, Intel Xeon).", "r²SCAN relaxation, 128 runs (163 atoms): 96 to 949 s each on 16 vCPUs (AMD EPYC, Intel Xeon).", "HSE06 single point, 4 runs (163 atoms): 372 to 1,101 s each on 16 vCPUs (AMD EPYC, Intel Xeon)."]}